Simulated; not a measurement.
{"formula": "C2H5NO", "space_group": "R3c", "property": "Bader charges", "method": {"name": "r²SCAN+rVV10, with Bader's analysis of the density", "program": "our DFT code", "known_error": "In our tests on over 100 crystals, our DFT code's and VASP's mean charges of an element differed by 0.01 e in the median, and by about 0.3 e at most, in perchlorates, where our DFT code's match a calculation with all the electrons."}, "notes": ["Sites are numbered by element in the order of the structure's list, and are given only where an element's atoms differ by 0.05 e or more.", "A Bader charge is not an oxidation state: in a salt it's usually smaller, and in an alloy it also counts how the atoms share the space.", "Our own script averages the atoms' charges, and gives any maximum of the density on a bond between two like atoms of a non-metal or metalloid to those atoms.", "The remaining notes are on the crystal's structure and ground state.", "In a crystal of molecules, the gap in r²SCAN+rVV10 was typically 35 to 45% narrower than by G₀W₀ in our tests."], "structure": {"cell": {"a": 11.392, "c": 12.476}, "sites": [["C", "18b", 0.0066, 0.3435, 0], ["C", "18b", 0.0131, 0.1999, 0.3358], ["H", "18b", 0.0921, 0.5154, 0.2653], ["H", "18b", 0.1105, 0.5621, 1.0036], ["H", "18b", 0.1795, 0.4254, 0.2478], ["H", "18b", 0.1788, 0.0413, 0.4045], ["H", "18b", 0.1762, 0.034, 0.2628], ["O", "18b", 0.0911, 0.4269, 0.7094], ["N", "18b", -0.0024, 0.2322, 0.6145]], "relaxed_in": "r²SCAN+rVV10", "starting_structure": "a measured one from the Crystallography Open Database"}, "values": {"mean_charges_e": {"C": 0.74, "H": 0.23, "O": -1.28, "N": -1.37}, "charges_of_unlike_sites_e": {"C1": 1.53, "C2": -0.05, "H1": 0.51, "H2": 0.05, "H3": 0.5, "H4": 0.06, "H5": 0.06}, "mean_basin_volumes_Å3": {"C": 8.2, "H": 4.9, "O": 17.0, "N": 16.8}}, "ground_state": {"method": "r²SCAN+rVV10", "program": "our DFT code", "energy_above_hull_meV_per_atom": 61, "magnetic_order": "none"}, "notes_on_the_results": {"notes": ["The basins leave out 4% of the cell, where the density is under 0.001 electrons per bohr³.", "The remaining notes are on the crystal's structure and ground state.", "Its volume ends 10% smaller and its cell's c ends 8% shorter than in the measured structure from which it began. The calculation leaves out thermal and zero-point expansion."]}, "run_times": {"this_property": ["Our DFT code, r²SCAN+rVV10 single point with Bader charges (54 atoms, 108 k-points): 23 s on 16 vCPUs (AMD EPYC)."]}}